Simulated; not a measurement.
{"material": "amorphous ZrO₂", "defect": "Li in place of Zr", "method": "These results are calculated by density functional theory, in the hybrid HSE06 unless a key names another functional. The film is modelled by 6 periodic cells, with no surface, which were chosen from 12 for a low energy and a wide gap. First the learned potential PET-MAD-S 1.6 quenched them from the melt at about 70 K/ps, with springs to keep hot anions from pairing. r²SCAN then aged each by keeping whichever of over 100 local disturbances lowered it, and r²SCAN+rVV10 relaxed it to zero stress. Plain r²SCAN then relaxed its atoms once more. Each site is a random Zr atom of a cell. The film only relaxes about the defect, and isn't melted or annealed with it, so an impurity that was there during growth may be bonded otherwise. Our plane-wave PAW DFT code relaxed each charge at fixed volume and spin, first in r²SCAN (500 eV) from distorted starts and from the neighbouring charges' structures, and then in HSE06 (450 eV) from the best of those, at Γ. Spin–orbit coupling and zero-point motion are left out. Charged cells have Kumagai and Oba's correction, and vertical levels that of Gake et al., both in our own code, with the film's dielectric constants from perturbation theory in r²SCAN, at Γ in one to three of its cells.", "known_error": "In our tests, mostly on vacancies, H and main-group guests in oxides and nitrides, a site's thermodynamic level in HSE06 moved by 0.05 eV in VASP at the same structures (root mean square), by 0.2 in a cell four times as large, and by 0.2 with 60% more starts, which moved a mean of six sites by 0.1. Most hardly moved, and a few by 1 eV or more. Those starts moved HSE06's vertical levels by 0.4 eV, and formation energies in both HSE06 and r²SCAN by 0.2, apart from two sites in Si₃N₄. Where we compared them, HSE06's gaps of such cells lay from about 1.5 eV under measured ones (SiO₂ and AlN) to about 1 over (Nb₂O₅), so whether a level near an edge is in a real film's gap isn't settled.", "check_against_measurements": "In HSE06, eleven vertical levels in amorphous oxides were 0.9 eV from measured absorption, photoemission and detrapping energies (root mean square), which misses our bar of 0.6, though an absorption also has the attraction that these leave out. The error in a change was 1.2 eV, against 2.1 for predicting none. HSE06's thermodynamic levels in two silicate glasses failed against redox potentials in melts: under 80% of pairs were in order, and changes were worse than predicting none. A melt compensates each charge and these cells don't, and the errors follow the defect's charge, by about 1 eV for each unit.", "definitions": "A level is the Fermi level at which two relaxed charges are equal in energy, whatever barrier lies between them. A vertical level keeps the atoms of its first charge, and has no attraction between electron and hole. Each method's edges are its own highest filled and lowest empty levels of the same cell with nothing added. They can be tail states, and they and the film's own traps can lie on the miscoordinated atoms that a fast quench leaves. U is the level at which a charge gains an electron less that at which it loses one. It is given only at sites where every carrier is on or beside the defect, and the spin on the Li changes in both steps with no bond between anions made or broken, so its mean needn't be the difference of the mean levels. A carrier counts as spread if under about half of it lies in a sphere of 15 atoms' volume. So small a cell can't hold a shallow, hydrogen-like state. A state with no unpaired electron is spin-restricted. Each method has its own state of each charge, which is the lowest that it found, except that one with a spread carrier has to be 0.7 eV lower to count, and one with a carrier trapped elsewhere 0.5 eV. Charges that weren't tried can be lower, as the film itself can trap further carriers. A bond is any contact within 0.45 Å of the covalent radii's sum that no third atom bridges at over 80°. Formation energies have the Fermi level at the method's own valence edge, and exchange atoms with bcc Li and ω-Zr. They leave out what the glass itself gained, where undoing the defect shows a gain. If the Li held all the change, its formal valence would be the charge plus 4. An atom's spin or share is that in its Voronoi cell.", "charges_tried": ["−1", "−2", "−3"], "site": "5 of 6", "place_angstrom": [5.82, 5.89, 1.76], "bonds_of_the_Zr_that_was_there_in_r2scan": "O at 1.96, O at 2.04, O at 2.12, O at 2.13, O at 2.18, O at 2.19 Å", "the_host_cells_atoms_by_number_of_bonds_in_r2scan": {"O": {"2": 2, "3": 42, "4": 27, "5": 1}, "Zr": {"5": 1, "6": 13, "7": 16, "8": 6}}, "structure_before_relaxing_made_from_the_r2scan_host": {"lattice_angstrom": [[11.204, 0.225, 0.148], [0.222, 10.818, -0.21], [0.147, -0.21, 11.094]], "positions_angstrom": {"O1": [10.89, 10.2, 6.5], "O2": [0.36, 4.47, 8.98], "O3": [2.7, 1.7, 4.26], "O4": [1.97, 10.28, 7.81], "O5": [10.08, 2.82, 10.54], "O6": [5.48, 2.83, 4.78], "O7": [5.04, 0.45, 3.21], "O8": [6.17, 8.89, 4.09], "O9": [1.92, 9.09, 10.5], "O10": [4.14, 3.15, 9.76], "O11": [0.84, 1.11, 2.37], "O12": [7.77, 1.85, 2.73], "O13": [2.63, 1.55, 0.39], "O14": [1.19, 3.8, 0.32], "O15": [4.67, 7.08, 9.78], "O16": [3.24, 2.9, 6.46], "O17": [1.28, 7.68, 4.29], "O18": [2.52, 5.21, 7.84], "O19": [7.47, 0.06, 6.06], "O20": [2.7, 5.44, 1.47], "O21": [10.28, 1.81, 4.56], "O22": [6.87, 7.38, 0.7], "O23": [0.3, 4.13, 6.04], "O24": [10.19, 2.56, 7.76], "O25": [10.8, 9.93, 1.43], "O26": [4.38, 7.54, 1.71], "O27": [7.12, 6.85, 3.22], "O28": [11.03, 7.25, 10.78], "O29": [4.79, 0.23, 5.97], "O30": [9.69, 4.94, 4.52], "O31": [9.7, 10.87, 9.05], "O32": [9.7, 5.46, 0.85], "O33": [10.07, 2.91, 2.05], "O34": [9.14, 7.84, 1.9], "O35": [2.51, 10.11, 5.38], "O36": [2.15, 5.13, 4.26], "O37": [9.0, 8.88, 10.55], "O38": [9.23, 0.97, 0.76], "O39": [6.36, 2.26, 7.9], "O40": [8.51, 8.19, 6.68], "O41": [6.8, 10.05, 9.03], "O42": [8.43, 10.26, 3.4], "O43": [9.81, 7.74, 4.38], "O44": [4.18, 0.34, 8.48], "O45": [7.2, 5.64, 5.64], "O46": [0.42, 6.78, 6.59], "O47": [3.89, 7.79, 4.62], "O48": [4.35, 9.53, 10.66], "O49": [1.83, 1.82, 8.64], "O50": [10.95, 10.18, 3.94], "O51": [1.6, 7.66, 1.62], "O52": [2.91, 10.03, 2.82], "O53": [8.48, 4.42, 7.31], "O54": [7.82, 2.66, 5.45], "O55": [4.72, 5.53, 3.45], "O56": [4.66, 5.13, 5.95], "O57": [5.74, 7.42, 6.9], "O58": [7.32, 7.23, 9.29], "O59": [0.99, 1.46, 6.32], "O60": [2.79, 7.69, 7.61], "O61": [0.53, 0.34, 10.2], "O62": [7.14, 1.96, 10.75], "O63": [0.31, 8.46, 8.47], "O64": [6.81, 9.99, 0.74], "O65": [9.6, 6.25, 8.82], "O66": [7.54, 4.67, 2.09], "O67": [2.15, 6.25, 10.26], "O68": [5.98, 4.94, 8.21], "O69": [3.77, 3.03, 2.38], "O70": [11.19, 6.23, 2.79], "O71": [7.97, 4.44, 10.28], "O72": [5.27, 4.54, 0.44], "Zr73": [6.42, 3.89, 6.37], "Zr74": [3.07, 7.94, 0.08], "Zr75": [6.74, 1.24, 4.27], "Zr76": [6.13, 8.51, 10.31], "Zr77": [9.62, 4.12, 9.04], "Zr78": [8.42, 3.24, 0.89], "Zr79": [3.2, 1.03, 2.34], "Zr80": [0.26, 2.06, 0.53], "Zr81": [7.96, 0.06, 10.62], "Zr82": [11.11, 0.8, 8.26], "Zr83": [11.08, 8.49, 2.81], "Zr84": [0.84, 6.49, 8.65], "Zr85": [8.92, 6.85, 10.73], "Zr86": [10.99, 9.47, 10.43], "Zr87": [6.07, 3.49, 9.68], "Zr88": [9.68, 0.8, 2.75], "Zr89": [4.27, 6.28, 7.85], "Zr90": [3.67, 3.69, 4.51], "Zr91": [6.09, 0.3, 7.6], "Zr92": [0.67, 5.75, 0.69], "Zr93": [7.34, 8.83, 2.36], "Zr94": [0.93, 0.61, 4.47], "Zr95": [1.55, 3.49, 7.53], "Zr96": [9.26, 9.5, 5.44], "Zr97": [7.84, 6.55, 7.5], "Zr98": [3.29, 3.73, 0.51], "Zr99": [2.96, 0.88, 6.88], "Zr100": [2.69, -0.08, 9.9], "Zr101": [9.7, 3.31, 5.79], "Zr102": [1.42, 8.63, 6.53], "Zr103": [9.01, 5.92, 2.86], "Zr104": [5.75, 6.85, 4.9], "Zr105": [2.85, 6.77, 3.14], "Zr106": [4.32, 9.78, 4.24], "Zr107": [0.25, 5.83, 4.84], "Li108": [5.82, 5.89, 1.76]}}, "gap_in_hse06_ev": 5.26, "gap_in_r2scan_ev": 4.09, "levels": [{"charges": "−1/−2", "above_valence_edge_in_hse06_ev": 2.35, "below_conduction_edge_in_hse06_ev": 2.91, "above_valence_edge_in_r2scan_ev": 0.96, "notes_on_hse06": ["Here the spin changes on the atoms beside the Li, and hardly on the Li itself."]}, {"charges": "−2/−3", "above_valence_edge_in_hse06_ev": 0.99, "below_conduction_edge_in_hse06_ev": 4.27, "above_valence_edge_in_r2scan_ev": 0.56, "notes_on_hse06": ["Here the spin changes on the atoms beside the Li, and hardly on the Li itself."]}, {"charges": "−1/−3", "above_valence_edge_in_hse06_ev": 1.67, "below_conduction_edge_in_hse06_ev": 3.59, "above_valence_edge_in_r2scan_ev": 0.76}], "vertical_levels": [{"from_charge": "−2", "to_charge": "−3", "above_valence_edge_in_hse06_ev": 2.63, "below_conduction_edge_in_hse06_ev": 2.63}], "states_in_hse06": [{"charge": "−1", "unpaired_electrons": 0, "carriers": "on or beside the defect", "lowest_of_the_charges_tried_at_fermi_levels": "below 1.67 eV", "formation_energy_in_r2scan_ev": 10.1, "correction_included_in_hse06_ev": 0.33, "bonds_of_the_added_Li": "O at 1.96, O at 2.05, O at 2.07, O at 2.09 Å", "new_bonds_between_anions": ["O32–O66 at 1.46 Å"], "other_minima": [{"uncorrected_energy_over_this_in_hse06_ev": 0.16, "unpaired_electrons": 0}, {"uncorrected_energy_over_this_in_hse06_ev": 0.87, "unpaired_electrons": 2, "carriers": "some trapped elsewhere in the film"}], "unpaired_electrons_tried_in_either_method": [0, 2], "starts": {"HSE06": 3, "r²SCAN": 18}, "largest_force_ev_per_angstrom": 0.028, "relaxed_positions_of_atoms_that_moved_over_0.15_angstrom": {"O2": [0.35, 4.3, 8.92], "O3": [2.62, 1.85, 4.23], "O5": [10.06, 2.99, 10.68], "O9": [1.92, 9.28, 10.69], "O10": [4.16, 3.48, 9.69], "O13": [2.84, 1.63, 0.37], "O14": [1.34, 3.84, 0.58], "O18": [2.52, 5.34, 7.92], "O20": [2.99, 5.71, 1.21], "O22": [6.77, 7.51, 0.64], "O24": [10.06, 2.47, 7.78], "O26": [4.1, 8.09, 1.88], "O28": [10.67, 6.37, 10.96], "O30": [9.83, 4.91, 4.67], "O32": [8.73, 5.26, 1.46], "O34": [9.06, 7.86, 2.04], "O37": [9.16, 8.77, 10.56], "O45": [7.31, 5.66, 5.45], "O52": [2.75, 10.26, 2.96], "O60": [3.09, 7.84, 7.38], "O61": [0.56, 0.51, 10.21], "O62": [7.26, 1.92, 10.58], "O63": [0.38, 8.35, 8.72], "O66": [7.71, 4.6, 2.26], "O67": [1.89, 6.49, 10.28], "O70": [11.02, 6.2, 2.79], "O72": [5.55, 4.26, 0.52], "Zr78": [8.35, 3.1, 0.94], "Zr84": [0.56, 6.36, 8.74], "Zr85": [8.69, 6.79, 10.74], "Zr86": [11.03, 9.67, 10.51], "Zr92": [0.85, 5.77, 0.84], "Zr95": [1.74, 3.57, 7.56], "Zr98": [3.58, 3.89, 0.54], "Zr103": [8.86, 6.13, 3.37], "Zr105": [2.99, 6.85, 3.11], "Li108": [5.95, 5.62, 1.88]}}, {"charge": "−2", "unpaired_electrons": 1, "carriers": "on or beside the defect", "formation_energy_in_r2scan_ev": 11.06, "correction_included_in_hse06_ev": 0.8, "bonds_of_the_added_Li": "O at 1.89, O at 1.96, O at 2.07, O at 2.14 Å", "atoms_with_most_spin": [{"atom": "O66", "spin": 0.76, "from_the_added_atom_angstrom": 2.1, "bonds": "Li at 2.07, Zr at 2.10, Zr at 2.18 Å"}, {"atom": "O12", "spin": 0.14, "from_the_added_atom_angstrom": 4.0, "bonds": "Zr at 1.96, Zr at 2.23, Zr at 2.40 Å"}], "other_minima": [{"uncorrected_energy_over_this_in_hse06_ev": -0.37, "unpaired_electrons": 1, "carriers": "some trapped elsewhere in the film"}, {"uncorrected_energy_over_this_in_hse06_ev": -0.2, "unpaired_electrons": 1, "carriers": "some trapped elsewhere in the film"}], "unpaired_electrons_tried_in_either_method": [1], "starts": {"HSE06": 4, "r²SCAN": 13}, "largest_force_ev_per_angstrom": 0.03, "relaxed_positions_of_atoms_that_moved_over_0.15_angstrom": {"O3": [2.63, 1.85, 4.24], "O14": [1.27, 3.87, 0.47], "O20": [2.82, 5.66, 1.29], "O26": [4.1, 8.0, 1.87], "O32": [9.44, 5.44, 0.97], "O52": [2.77, 10.23, 2.96], "O60": [2.99, 7.8, 7.43], "O66": [7.65, 4.35, 2.37], "O67": [2.03, 6.33, 10.21], "O72": [5.41, 4.44, 0.48], "Zr84": [0.68, 6.42, 8.67], "Zr98": [3.47, 3.89, 0.54], "Zr104": [5.74, 6.77, 4.75], "Li108": [5.93, 5.44, 2.0]}}, {"charge": "−3", "unpaired_electrons": 0, "lowest_of_the_charges_tried_at_fermi_levels": "above 1.67 eV", "formation_energy_in_r2scan_ev": 11.62, "correction_included_in_hse06_ev": 1.4, "bonds_of_the_added_Li": "O at 1.89, O at 1.93, O at 2.04, O at 2.23 Å", "unpaired_electrons_tried_in_either_method": [0], "starts": {"HSE06": 2, "r²SCAN": 8}, "largest_force_ev_per_angstrom": 0.029, "relaxed_positions_of_atoms_that_moved_over_0.15_angstrom": {"O3": [2.64, 1.85, 4.26], "O10": [4.1, 3.31, 9.74], "O14": [1.25, 3.86, 0.46], "O20": [2.82, 5.66, 1.29], "O26": [4.09, 8.01, 1.87], "O52": [2.75, 10.24, 2.96], "O60": [2.96, 7.8, 7.46], "O66": [7.73, 4.48, 2.19], "O72": [5.39, 4.43, 0.49], "Zr98": [3.45, 3.9, 0.54], "Zr104": [5.74, 6.77, 4.75], "Li108": [6.05, 5.4, 1.98]}}]}